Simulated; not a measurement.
{"formula": "Re2P", "space_group": "Pnma", "property": "relaxed structure and ground state", "method": {"name": "BLYP", "program": "dft", "in_general": "The crystal is relaxed with density functional theory in a plane-wave PAW code, using BLYP, a GGA functional, with spin. DFT starts from a learned potential's guess (PET-MAD or PET-OMat) where that lies near the starting structure, and from the starting structure too where the guess goes far. A few collinear magnetic orders are tried wherever a moment survives, and the relaxation keeps the starting symmetry unless such an order lowers it. All this is at 0 K, for perfectly ordered crystals, without zero-point energy, spin–orbit coupling, a Hubbard U or long-range dispersion forces."}, "values": {"volume_Å3_per_atom": 14.57, "density_g_per_cm3": 15.32, "formation_energy_eV_per_atom": -0.111, "band_gap_eV": 0.0, "magnetic_order": "none"}, "structure": {"cell": {"a": 5.615, "b": 3.019, "c": 10.315}, "sites": [["Re", "4c", 0.1492, 0.25, 0.2112], ["Re", "4c", 0.1728, 0.25, 0.9351], ["P", "4c", 0.0974, 0.25, 0.6036]], "relaxed_in": "BLYP", "starting_structure": "a measured one from the Crystallography Open Database", "before_relaxation": {"space_group": "Pnma", "cell": {"a": 5.54, "b": 2.939, "c": 10.04}, "sites": [["Re", "4c", 0.148, 0.25, 0.215], ["Re", "4c", 0.1705, 0.25, 0.9345], ["P", "4c", 0.105, 0.25, 0.61]]}}, "measured": ["Measured at an unlisted temperature: a = 5.540 Å, b = 2.939 Å and c = 10.040 Å (Wyckoff, Crystal Structures, volume 1, 1963; COD 9009204). The relaxed volume is 7.0% larger. In the measured cell, the relaxed fractional coordinates put every atom within 0.08 Å of its measured place."], "notes_on_the_results": {"notes": ["Relaxed Re₂P: space group Pnma, 12 atoms in the primitive cell, 14.57 Å³ per atom, 15.32 g/cm³", "Neighbours: Re1 has 4 P (2 at 2.35 and 2 at 2.80 Å, the nearest two 80° apart) and 9 Re at 2.80 to 3.02 Å. Re2 has 3 P (1 at 2.42 and 2 at 2.64 Å) and 9 Re at 2.80 to 3.02 Å [1 more P at 3.26 Å]. P has 7 Re at 2.35 to 2.80 Å.", "Formation energy: −0.111 eV per atom, from hcp Re (space group P6_3/mmc) and black P (space group Cmce; measured enthalpies usually start from red P or else from white P, which lies higher).", "Magnetism: no moments. No lower state came from starting with parallel spins.", "Band gap (BLYP): none, so it is a metal. The density of states at the Fermi level, averaged over about 0.1 eV, is 0.49 per eV per atom."]}, "run_times": {"this_calculation": ["BLYP single point, 5 runs (12 atoms): from 7 s (60 k-points, spin-polarised) to 17 s (520 k-points) on 4 vCPUs (AMD EPYC), summing to 59 s.", "BLYP relaxation (12 atoms, 240 k-points, 8 steps): 11 s on 16 vCPUs (AMD EPYC).", "BLYP single point with band energies (12 atoms, 264 k-points, bands at 246 k-points): 12 s on 16 vCPUs (AMD EPYC).", "Together these used 10 vCPU-minutes."]}}